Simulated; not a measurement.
{"material": "amorphous SiO₂/largely crystalline HfO₂ with an oxide layer of 75% Dy and 25% Tl", "family": "dipole layers between amorphous silica and largely crystalline hafnia", "design": {"dopant": "Tl", "codopant": "Dy", "share": 75}, "added_cations_1e14_per_cm2": {"Dy": 5.44, "Tl": 1.81}, "method": "Learned potentials made this structure. NEP89 quenched the two films, and PET-MAD relaxed them, and then, with every mass set to 25 u, melted the middle of the stack at 5000 K, held it at 3200 K for 4.5 ps, cooled it to 1400 K in 9 ps and then to 100 K, and relaxed it. r²SCAN in our DFT code at 500 eV (PAW, Γ point, dipole correction) then relaxed it for up to 12 steps, towards 0.12 eV/Å. Atoms tagged 0 stayed where the potentials put them, and those tagged 2 moved as one body. The undoped stacks' and crystalline oxides' values were calculated beforehand in our DFT code, with the same PAW files. A threshold shift is the vacuum step of a blank, which is the same stack with a layer of HfO₂, less this stack's. The learned potential is poor for open 4f shells, so it melted Y in place of Dy, and only the DFT relaxation tells the two apart. There Dy is trivalent, with its 4f electrons held in the core, so their levels are left out of the gap.", "check_against_measurements": "This method missed its check: for six elements, differences between mean shifts were 0.32 V off, where 0.25 was allowed and predicting no change gives 0.44. That supports a large change's direction, and not its size. The other quantities are unchecked. Measured with Dy alone, in other stacks: about −0.25 V from a 1 nm cap, of which an unknown share reached the interface (Van Elshocht et al., Journal of Vacuum Science and Technology B 27, 209, 2009). No measured shift was compared for Tl.", "limits": "There is no silicon channel, gate metal or fixed charge, and the layer was put at the interface by hand. The potentials have no explicit long-range electrostatics. PET-MAD's energies favour large dipoles more than r²SCAN's do, so it probably exaggerates differences between layers. The slab's free faces can set its gap. The melt's height is fixed by an assumed volume for each oxide, which the added thickness mostly repeats.", "note": "This is one small glass. Its step scatters from glass to glass by 0.6 to 1.2 V, depending on the layer, so only the mean of many is a prediction. A state's shares are as our DFT code divides it among the atoms, and another division would give other shares.", "caution": "Some of these results are doubtful; see the notes after them.", "zero_of_the_shifts": "The blank only adds HfO₂ to HfO₂, which should shift nothing, yet its vacuum step lies 0.26 ± 0.05 V from that of the stack with no layer, for an unknown cause. So the zero of these shifts is unsure by about that much, and those from the blank were mostly more negative than the measured ones.", "threshold_shift_of_all_cells_V": {"mean": -0.504, "standard_error": 0.078, "cells": 124, "mean_from_the_stack_with_no_layer": -0.222}, "r2SCAN": {"vacuum_step_hafnia_less_silica_eV": -0.56, "slab_gap_eV": 4.129, "highest_filled_state_shares": {"O": 0.84, "Si": 0.0, "Hf": 0.03, "Dy": 0.01, "Tl": 0.12}, "lowest_empty_state_shares": {"O": 0.44, "Si": 0.03, "Hf": 0.33, "Dy": 0.02, "Tl": 0.18}, "threshold_shift_V": -1.1, "largest_force_left_eV_per_angstrom": 0.214, "dopants": {"Dy": {"effective_coordination_number": 5.87, "oxygen_bond_angstrom": 2.299, "share_of_its_oxygens_on_Si": 0.19, "share_of_its_oxygens_on_Hf": 0.9}, "Tl": {"effective_coordination_number": 3.33, "oxygen_bond_angstrom": 2.61, "share_of_its_oxygens_on_Si": 0.43, "share_of_its_oxygens_on_Hf": 0.57}}, "Si_O_Si_bridges": 46, "oxygens_on_one_Si": 4, "O_O_bonds": 0}, "structure_from_the_learned_potentials": {"cell_angstrom": [10.5, 10.5, 29.0], "elements": "O O O O O O Si O O O O Si O Si O O O O O O Si Si O O O Si O O Si Si O O Si O O O Si Si O O O Si O Si O Si O O O O O Si Si Si O O Si Si O Si O Si O Si O O O Si O O O Si O Hf Hf O O Hf O Hf Hf O O Hf O O Hf O O O O O Hf Hf Hf O O O O O O Hf O Hf O O O Hf O Hf O Hf Hf Hf O O Hf O O O O O O Hf O O O O O O O O Hf O O O Hf Hf O O Hf Hf O O O O Dy O O O Tl O O O Dy O Dy Dy Dy O Dy Tl", "tags": "011100101001001010101011100101000010110010110100011001110010010011011101122211221122222221111111222122221222111221111121211112221121122121222111111111111111111111", "positions_angstrom": [[5.513, 0.102, 5.565], [9.577, 1.019, 10.03], [2.593, 5.535, 12.704], [6.411, 7.195, 10.33], [1.048, 9.253, 6.329], [4.401, 6.578, 8.453], [4.326, 3.601, 9.706], [0.268, 1.223, 5.524], [5.578, 0.905, 12.579], [9.171, 1.807, 7.51], [7.974, 6.078, 5.396], [4.344, 1.922, 12.236], [6.774, 4.021, 6.374], [9.333, 6.546, 8.137], [8.154, 0.524, 12.118], [2.059, 8.61, 8.642], [8.926, 8.014, 11.403], [5.366, 3.629, 8.456], [9.492, 6.3, 9.706], [2.837, 3.448, 9.016], [5.136, 7.656, 9.414], [8.251, 4.642, 6.174], [4.411, 4.832, 10.836], [10.338, 5.907, 12.221], [4.275, 3.368, 13.028], [6.03, 10.327, 8.579], [4.247, 4.987, 6.411], [6.391, 0.164, 10.116], [10.263, 1.562, 8.662], [2.312, 8.465, 10.224], [8.074, 7.434, 7.583], [4.642, 2.486, 6.157], [9.298, 1.867, 5.89], [9.106, 3.44, 5.452], [9.041, 2.98, 12.021], [2.879, 0.58, 6.064], [6.666, 0.042, 11.708], [1.122, 4.888, 12.567], [4.71, 0.629, 8.038], [7.489, 8.835, 5.469], [0.249, 0.872, 12.362], [4.408, 0.924, 6.448], [1.152, 7.431, 10.724], [1.729, 0.692, 11.7], [7.22, 0.104, 7.526], [4.102, 4.951, 12.454], [5.75, 8.758, 8.342], [9.016, 5.047, 7.564], [2.831, 7.26, 6.508], [1.795, 1.594, 10.387], [2.013, 9.697, 11.208], [1.318, 0.357, 6.444], [1.547, 7.996, 7.235], [1.543, 3.115, 9.917], [4.906, 5.764, 13.56], [1.324, 3.968, 11.254], [7.268, 7.373, 6.149], [4.265, 6.544, 6.831], [6.629, 8.99, 12.165], [5.257, 3.793, 6.843], [1.049, 0.831, 7.981], [7.315, 7.599, 11.639], [5.643, 7.14, 6.189], [7.098, 10.354, 5.914], [2.965, 1.166, 12.635], [3.907, 8.134, 10.407], [0.276, 7.023, 7.517], [9.384, 1.488, 11.609], [7.359, 6.446, 12.75], [0.24, 3.098, 9.01], [8.124, 0.929, 5.252], [10.132, 6.979, 11.007], [5.555, 6.976, 19.427], [0.59, 1.771, 23.317], [0.59, 7.026, 23.316], [5.843, 2.924, 23.739], [9.179, 3.286, 15.334], [9.316, 7.071, 17.018], [9.344, 8.175, 23.74], [9.341, 9.61, 22.212], [5.957, 5.43, 18.196], [0.262, 1.192, 15.989], [2.335, 8.173, 23.742], [7.59, 7.027, 23.321], [7.59, 0.521, 21.731], [4.089, 0.521, 21.729], [2.34, 4.36, 22.219], [5.84, 8.175, 23.748], [9.34, 5.733, 23.689], [0.511, 0.237, 18.552], [0.083, 5.482, 16.89], [2.4, 9.39, 20.179], [4.645, 0.105, 19.155], [5.674, 10.463, 15.707], [7.634, 8.156, 19.434], [8.557, 1.677, 17.96], [7.594, 3.248, 21.924], [4.09, 5.772, 21.734], [0.593, 5.764, 21.736], [0.822, 3.166, 17.96], [0.592, 3.238, 21.927], [4.09, 7.023, 23.32], [5.837, 0.483, 23.686], [2.339, 9.608, 22.21], [3.683, 10.399, 15.667], [0.59, 8.488, 21.917], [2.343, 5.731, 23.69], [5.842, 4.364, 22.215], [5.819, 4.321, 20.054], [4.094, 3.218, 19.542], [6.865, 4.287, 14.816], [5.84, 9.612, 22.216], [9.344, 4.362, 22.218], [9.425, 0.148, 17.112], [5.958, 9.395, 20.119], [3.881, 8.87, 18.229], [6.441, 6.634, 14.748], [5.546, 1.807, 19.76], [2.338, 2.92, 23.747], [8.414, 6.707, 15.253], [4.09, 3.246, 21.93], [7.667, 6.504, 18.095], [2.267, 3.941, 20.14], [3.712, 7.726, 19.799], [5.61, 2.058, 15.536], [9.339, 0.481, 23.684], [4.091, 8.495, 21.931], [0.59, 0.514, 21.732], [0.156, 8.643, 17.161], [9.514, 3.791, 20.095], [7.589, 5.774, 21.736], [4.29, 4.143, 17.827], [0.537, 3.6, 16.039], [9.34, 2.923, 23.744], [5.838, 5.733, 23.688], [9.274, 9.339, 20.131], [7.59, 1.777, 23.313], [0.571, 8.739, 19.253], [7.589, 8.495, 21.93], [2.339, 0.478, 23.683], [4.089, 1.773, 23.315], [7.498, 2.623, 16.145], [1.985, 6.97, 19.237], [7.852, 0.569, 15.656], [5.771, 0.211, 17.599], [6.028, 8.55, 15.028], [0.792, 2.047, 19.799], [4.542, 2.296, 10.669], [0.565, 4.309, 13.94], [5.346, 5.982, 16.317], [3.112, 7.952, 16.001], [9.781, 7.09, 19.154], [8.152, 8.987, 17.723], [2.482, 3.075, 15.717], [0.545, 5.22, 19.171], [7.077, 3.785, 17.718], [4.535, 3.954, 15.471], [8.704, 4.535, 13.577], [2.269, 1.106, 16.754], [3.07, 1.512, 18.877], [7.559, 2.722, 19.615], [9.214, 9.478, 14.066]]}, "structure_after_r2SCAN": {"cell_angstrom": [10.5, 10.5, 29.0], "elements": "O O O O O O Si O O O O Si O Si O O O O O O Si Si O O O Si O O Si Si O O Si O O O Si Si O O O Si O Si O Si O O O O O Si Si Si O O Si Si O Si O Si O Si O O O Si O O O Si O Hf Hf O O Hf O Hf Hf O O Hf O O Hf O O O O O Hf Hf Hf O O O O O O Hf O Hf O O O Hf O Hf O Hf Hf Hf O O Hf O O O O O O Hf O O O O O O O O Hf O O O Hf Hf O O Hf Hf O O O O Dy O O O Tl O O O Dy O Dy Dy Dy O Dy Tl", "tags": "011100101001001010101011100101000010110010110100011001110010010011011101122211221122222221111111222122221222111221111121211112221121122121222111111111111111111111", "positions_angstrom": [[5.513, 0.102, 5.565], [9.598, 0.94, 9.995], [2.73, 5.548, 12.67], [6.426, 7.146, 10.308], [1.048, 9.253, 6.329], [4.401, 6.578, 8.453], [4.331, 3.544, 9.696], [0.268, 1.223, 5.524], [5.596, 0.821, 12.521], [9.171, 1.807, 7.51], [7.974, 6.078, 5.396], [4.357, 1.804, 12.164], [6.774, 4.021, 6.374], [9.333, 6.546, 8.137], [8.176, 0.494, 12.107], [2.059, 8.61, 8.642], [8.948, 7.974, 11.326], [5.366, 3.629, 8.456], [9.533, 6.243, 9.688], [2.837, 3.448, 9.016], [5.155, 7.645, 9.416], [8.251, 4.642, 6.174], [4.48, 4.746, 10.823], [10.417, 5.898, 12.225], [4.282, 3.236, 12.964], [6.03, 10.327, 8.579], [4.247, 4.987, 6.411], [6.433, 0.136, 10.102], [10.263, 1.562, 8.662], [2.329, 8.426, 10.214], [8.074, 7.434, 7.583], [4.642, 2.486, 6.157], [9.298, 1.867, 5.89], [9.106, 3.44, 5.452], [9.168, 2.929, 11.914], [2.879, 0.58, 6.064], [6.713, -0.027, 11.692], [1.245, 4.935, 12.522], [4.71, 0.629, 8.038], [7.489, 8.835, 5.469], [0.262, 0.799, 12.349], [4.408, 0.924, 6.448], [1.192, 7.366, 10.694], [1.732, 0.645, 11.677], [7.22, 0.104, 7.526], [4.187, 4.836, 12.438], [5.75, 8.758, 8.342], [9.016, 5.047, 7.564], [2.831, 7.26, 6.508], [1.779, 1.603, 10.404], [1.98, 9.662, 11.157], [1.318, 0.357, 6.444], [1.547, 7.996, 7.235], [1.547, 3.116, 9.912], [5.081, 5.52, 13.546], [1.41, 4.024, 11.21], [7.268, 7.373, 6.149], [4.265, 6.544, 6.831], [6.66, 8.923, 12.138], [5.257, 3.793, 6.843], [1.049, 0.831, 7.981], [7.354, 7.534, 11.619], [5.643, 7.14, 6.189], [7.098, 10.354, 5.914], [2.992, 1.052, 12.599], [3.925, 8.126, 10.403], [0.276, 7.023, 7.517], [9.414, 1.411, 11.569], [7.449, 6.346, 12.685], [0.232, 3.09, 9.021], [8.124, 0.929, 5.252], [10.163, 6.935, 10.989], [5.827, 6.377, 19.317], [0.811, 1.186, 23.109], [0.812, 6.441, 23.107], [6.064, 2.339, 23.53], [9.536, 2.866, 15.208], [9.493, 6.58, 16.926], [9.566, 7.591, 23.532], [9.563, 9.026, 22.003], [6.223, 4.841, 18.076], [0.396, 0.173, 15.714], [2.557, 7.588, 23.533], [7.811, 6.442, 23.112], [7.811, -0.063, 21.522], [4.311, -0.063, 21.52], [2.562, 3.775, 22.01], [6.062, 7.59, 23.54], [9.562, 5.148, 23.481], [0.798, -0.306, 18.385], [0.423, 5.146, 16.825], [2.726, 8.878, 19.955], [4.735, -0.467, 19.024], [5.843, 10.068, 15.671], [7.825, 7.562, 19.319], [8.934, 1.138, 17.929], [7.815, 2.663, 21.716], [4.312, 5.188, 21.525], [0.815, 5.18, 21.528], [1.013, 2.636, 17.669], [0.813, 2.654, 21.718], [4.311, 6.439, 23.112], [6.059, -0.101, 23.477], [2.561, 9.024, 22.002], [3.846, 10.006, 15.639], [0.812, 7.904, 21.709], [2.565, 5.146, 23.482], [6.063, 3.779, 22.006], [6.04, 3.713, 19.869], [4.276, 2.643, 19.352], [7.107, 3.729, 14.643], [6.061, 9.027, 22.008], [9.566, 3.777, 22.009], [9.607, -0.476, 17.077], [6.126, 8.806, 19.933], [4.166, 8.222, 18.024], [6.608, 6.343, 14.688], [5.696, 1.217, 19.603], [2.56, 2.336, 23.538], [8.601, 6.165, 15.153], [4.312, 2.662, 21.721], [7.936, 5.886, 18.031], [2.452, 3.388, 19.931], [3.982, 7.143, 19.623], [5.826, 1.628, 15.471], [9.561, -0.104, 23.476], [4.313, 7.91, 21.723], [0.811, -0.07, 21.524], [0.356, 8.088, 17.103], [9.724, 3.232, 19.902], [7.811, 5.189, 21.528], [4.516, 3.62, 17.663], [0.83, 3.428, 15.862], [9.562, 2.338, 23.535], [6.06, 5.148, 23.48], [9.483, 8.841, 19.912], [7.812, 1.193, 23.105], [0.827, 8.204, 19.126], [7.811, 7.91, 21.721], [2.56, -0.106, 23.474], [4.311, 1.189, 23.106], [7.791, 2.157, 15.934], [2.201, 6.439, 19.15], [8.035, 0.1, 15.578], [5.987, -0.324, 17.543], [6.149, 8.178, 14.964], [0.859, 1.558, 19.553], [4.528, 2.197, 10.6], [0.749, 4.273, 13.878], [5.632, 5.479, 16.225], [3.261, 7.58, 15.825], [9.992, 6.572, 19.068], [8.312, 8.356, 17.548], [2.657, 2.668, 15.493], [0.758, 4.726, 19.067], [7.335, 3.196, 17.559], [4.78, 3.505, 15.37], [8.892, 4.337, 13.583], [2.308, 0.692, 16.563], [3.241, 0.993, 18.658], [7.73, 2.079, 19.456], [9.746, 9.348, 13.953]]}, "notes_on_the_results": {"known_limit": "Where our DFT code holds a lanthanide's 4f shell in the core, it uses pslibrary's PAW files with an added f projector. That projector was set by agreement with VASP, so a repeat in VASP isn't wholly independent. "}, "run_times": ["melt and quench of 2 cells with the learned potential PET-MAD, 64 runs (162 atoms): 2,609 to 7,715 s each on 4 vCPUs (AMD EPYC, Intel Xeon).", "r²SCAN relaxation in our DFT code, 124 runs (162 atoms): 99 to 851 s each on 16 vCPUs (AMD EPYC, Intel Xeon).", "HSE06 single point in our DFT code, 4 runs (162 atoms): 441 to 795 s each on 16 vCPUs (AMD EPYC, Intel Xeon)."]}